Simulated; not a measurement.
{"material": "amorphous Zr₀.₉Ta₀.₁O₂.₀₅ on GaN", "family": "amorphous insulators on GaN and silicon carbide", "design": {"channel": "GaN", "host": "Zr", "guest": "Ta", "share": 0.1, "nitrogen": 0}, "what": "one periodic stack of amorphous Zr₀.₉Ta₀.₁O₂.₀₅ and GaN(0001), with two interfaces", "formula": "Ga120Ta4Zr31H18N120O81", "method": "Quenched from the melt with the learned potential PET-MAD, and partly relaxed in r²SCAN with the channel's inner planes held. The barriers use this stack's line-up, HSE06 edges for the channel, and dielectric-dependent PBE0 edges for the vibrating glass. The channel is two mirrored halves, whose backs are capped with hydrogen and face each other across a gap.", "check_against_measurements": {"summary": "Barriers for holes were compared with 18 photoemission values from three groups, mostly of simple oxides on GaN. A change of insulator within one group's values was 0.63 eV off, against 1.03 eV for predicting no change, but among the metal oxides alone it was hardly better than predicting no change. Barriers for electrons failed the same check (1.6 eV off, no better than no change), and oxynitrides, the interface's own dipole and the other properties are unchecked.", "properties": {"barrier for holes": {"bar": "missed, with an error in a change of 0.63 eV, where 0.5 was allowed and predicting no change gives 1.03", "least_change_taken_as_resolved": "0.65 eV"}}, "failed": {"barrier for electrons": "an error in a change of 1.63 eV, against a bar of 0.50 and 1.60 for predicting no change"}}, "known_limit": "Against 12 measured cases on GaN and SiC, ten of this method's conduction edges were within about 0.8 eV, as often high as low. MgO's was about 3 eV too low, and that of an oxide of Al and Ti 1.5 eV too high. So a change in the barrier for electrons between insulators was no better than predicting none.", "caveats": ["By our own rule, a cell is partly crystallised if its cations' strongest Bragg peak is over half a perfect crystal's. Glassy ones have 0.15 to 0.4 of it, and some lie between.", "The hybrid's gaps of these glasses can miss those of real films by about 2 eV either way. Silica's is 9.9 eV against a measured 8.9 (Afanas'ev and Stesmans, 2000), and MgO's barriers on GaN are 2.3 eV for holes and 0.1 for electrons, against a measured 1.2 and 2.8 (Supardan and colleagues, 2019)."], "against_photoemission": "This very pair wasn't compared. In the check's ZrO₂ on GaN, the insulator's conduction edge over the channel's valence edge is 0.32 eV below one group's measured value, and the barrier for holes is 0.75 eV above one group's measured value. This design may miss by another amount.", "quench_ps": 13.8, "partly_crystallised": false, "strongest_bragg_peak_of_the_cations": 0.316, "barriers_ev": {"electrons": 1.186, "holes": 1.105}, "r2scan_gap_at_one_k_point_ev": 2.429, "largest_force_left_ev_angstrom": 0.123, "structure_from_learned_potential": {"lattice_angstrom": [[9.567, 5.524, 0.0], [-9.567, 5.524, 0.0], [0.0, 0.0, 45.728]], "sites_fractional": [["Ga", 0.009, 0.507, 0.6115], ["Ga", 0.1686, 0.8369, 0.6139], ["Ga", 0.0018, 0.0023, 0.6129], ["Ga", 0.1714, 0.3343, 0.6136], ["Ga", 0.3357, 0.6732, 0.6146], ["Ga", 0.3401, 0.171, 0.6133], ["Ga", 0.5073, 0.5068, 0.6138], ["Ga", 0.6705, 0.8375, 0.6144], ["Ga", 0.5057, 0.003, 0.6132], ["Ga", 0.6735, 0.3375, 0.613], ["Ga", 0.8378, 0.6701, 0.614], ["Ga", 0.8355, 0.1699, 0.6126], ["N", 0.1724, 0.6735, 0.5987], ["N", 0.3367, 0.0023, 0.6002], ["N", 0.1718, 0.1676, 0.5993], ["N", 0.338, 0.5064, 0.6006], ["N", 0.5032, 0.8354, 0.5998], ["N", 0.5067, 0.3395, 0.5996], ["N", 0.6711, 0.6718, 0.5996], ["N", 0.8339, 0.0026, 0.5991], ["N", 0.6694, 0.1699, 0.5986], ["N", 0.8392, 0.5037, 0.5994], ["N", 0.0033, 0.836, 0.5996], ["N", 0.0059, 0.3369, 0.5995], ["Ga", 0.168, 0.668, 0.5565], ["Ga", 0.3336, 0.0001, 0.5572], ["Ga", 0.1673, 0.1666, 0.5569], ["Ga", 0.3341, 0.5013, 0.5575], ["Ga", 0.5005, 0.8333, 0.5572], ["Ga", 0.5009, 0.3344, 0.5569], ["Ga", 0.6672, 0.6675, 0.5571], ["Ga", 0.8328, 0.9998, 0.5568], ["Ga", 0.6669, 0.1669, 0.5565], ["Ga", 0.8338, 0.5006, 0.5568], ["Ga", 0.0004, 0.8335, 0.557], ["Ga", 0.0009, 0.3335, 0.5568], ["N", 0.0, 0.5, 0.5428], ["N", 0.1667, 0.8333, 0.5428], ["N", 0.0, 0.0, 0.5428], ["N", 0.1667, 0.3333, 0.5428], ["N", 0.3333, 0.6667, 0.5428], ["N", 0.3333, 0.1667, 0.5428], ["N", 0.5, 0.5, 0.5428], ["N", 0.6667, 0.8333, 0.5428], ["N", 0.5, 0.0, 0.5428], ["N", 0.6667, 0.3333, 0.5428], ["N", 0.8333, 0.6667, 0.5428], ["N", 0.8333, 0.1667, 0.5428], ["Ga", 0.0, 0.5, 0.5], ["Ga", 0.1667, 0.8333, 0.5], ["Ga", 0.0, 0.0, 0.5], ["Ga", 0.1667, 0.3333, 0.5], ["Ga", 0.3333, 0.6667, 0.5], ["Ga", 0.3333, 0.1667, 0.5], ["Ga", 0.5, 0.5, 0.5], ["Ga", 0.6667, 0.8333, 0.5], ["Ga", 0.5, 0.0, 0.5], ["Ga", 0.6667, 0.3333, 0.5], ["Ga", 0.8333, 0.6667, 0.5], ["Ga", 0.8333, 0.1667, 0.5], ["N", 0.1667, 0.6667, 0.486], ["N", 0.3333, 1.0, 0.486], ["N", 0.1667, 0.1667, 0.486], ["N", 0.3333, 0.5, 0.486], ["N", 0.5, 0.8333, 0.486], ["N", 0.5, 0.3333, 0.486], ["N", 0.6667, 0.6667, 0.486], ["N", 0.8333, 1.0, 0.486], ["N", 0.6667, 0.1667, 0.486], ["N", 0.8333, 0.5, 0.486], ["N", 0.0, 0.8333, 0.486], ["N", 1.0, 0.3333, 0.486], ["Ga", 0.1667, 0.6667, 0.4432], ["Ga", 0.3333, 1.0, 0.4432], ["Ga", 0.1667, 0.1667, 0.4432], ["Ga", 0.3333, 0.5, 0.4432], ["Ga", 0.5, 0.8333, 0.4432], ["Ga", 0.5, 0.3333, 0.4432], ["Ga", 0.6667, 0.6667, 0.4432], ["Ga", 0.8333, 1.0, 0.4432], ["Ga", 0.6667, 0.1667, 0.4432], ["Ga", 0.8333, 0.5, 0.4432], ["Ga", 0.0, 0.8333, 0.4432], ["Ga", 1.0, 0.3333, 0.4432], ["N", 0.0, 0.5, 0.4292], ["N", 0.1667, 0.8333, 0.4292], ["N", 0.0, 0.0, 0.4292], ["N", 0.1667, 0.3333, 0.4292], ["N", 0.3333, 0.6667, 0.4292], ["N", 0.3333, 0.1667, 0.4292], ["N", 0.5, 0.5, 0.4292], ["N", 0.6667, 0.8333, 0.4292], ["N", 0.5, 0.0, 0.4292], ["N", 0.6667, 0.3333, 0.4292], ["N", 0.8333, 0.6667, 0.4292], ["N", 0.8333, 0.1667, 0.4292], ["Ga", 0.0, 0.5, 0.3864], ["Ga", 0.1667, 0.8333, 0.3864], ["Ga", 0.0, 0.0, 0.3864], ["Ga", 0.1667, 0.3333, 0.3864], ["Ga", 0.3333, 0.6667, 0.3864], ["Ga", 0.3333, 0.1667, 0.3864], ["Ga", 0.5, 0.5, 0.3864], ["Ga", 0.6667, 0.8333, 0.3864], ["Ga", 0.5, 0.0, 0.3864], ["Ga", 0.6667, 0.3333, 0.3864], ["Ga", 0.8333, 0.6667, 0.3864], ["Ga", 0.8333, 0.1667, 0.3864], ["N", 0.1667, 0.6667, 0.3724], ["N", 0.3333, 1.0, 0.3724], ["N", 0.1667, 0.1667, 0.3724], ["N", 0.3333, 0.5, 0.3724], ["N", 0.5, 0.8333, 0.3724], ["N", 0.5, 0.3333, 0.3724], ["N", 0.6667, 0.6667, 0.3724], ["N", 0.8333, 1.0, 0.3724], ["N", 0.6667, 0.1667, 0.3724], ["N", 0.8333, 0.5, 0.3724], ["N", 0.0, 0.8333, 0.3724], ["N", 1.0, 0.3333, 0.3724], ["H", 0.3333, 1.0, 0.3501], ["H", 0.1667, 0.1667, 0.3501], ["H", 0.3333, 0.5, 0.3501], ["H", 0.5, 0.8333, 0.3501], ["H", 0.6667, 0.6667, 0.3501], ["H", 0.6667, 0.1667, 0.3501], ["H", 0.8333, 0.5, 0.3501], ["H", 0.0, 0.8333, 0.3501], ["H", 1.0, 0.3333, 0.3501], ["Ga", 0.0017, 0.5004, 0.9983], ["Ga", 0.1684, 0.8344, 0.9993], ["Ga", 0.0035, 0.9981, 0.0013], ["Ga", 0.1679, 0.3321, 0.9998], ["Ga", 0.3347, 0.6663, 0.9987], ["Ga", 0.3357, 0.1673, 0.0043], ["Ga", 0.5027, 0.4952, 0.0003], ["Ga", 0.6666, 0.8311, 0.0005], ["Ga", 0.5003, 0.0006, 0.9989], ["Ga", 0.6718, 0.333, 0.001], ["Ga", 0.8338, 0.665, 0.9996], ["Ga", 0.8355, 0.1662, 0.0005], ["N", 0.169, 0.6668, 0.0128], ["N", 0.3336, 0.9981, 0.0146], ["N", 0.166, 0.1664, 0.0152], ["N", 0.3357, 0.4989, 0.0131], ["N", 0.501, 0.8335, 0.0134], ["N", 0.5051, 0.3341, 0.0156], ["N", 0.6668, 0.6647, 0.0137], ["N", 0.8341, 0.9973, 0.0136], ["N", 0.6682, 0.1639, 0.0139], ["N", 0.8373, 0.5009, 0.0139], ["N", 0.0012, 0.8313, 0.0142], ["N", 0.0019, 0.334, 0.0137], ["Ga", 0.1669, 0.6665, 0.056], ["Ga", 0.3333, 0.9987, 0.057], ["Ga", 0.166, 0.1669, 0.0574], ["Ga", 0.3337, 0.5, 0.0562], ["Ga", 0.4999, 0.8334, 0.0563], ["Ga", 0.5014, 0.3343, 0.0576], ["Ga", 0.667, 0.6664, 0.0566], ["Ga", 0.8334, 0.9996, 0.0567], ["Ga", 0.6665, 0.1659, 0.0566], ["Ga", 0.8344, 0.5004, 0.0565], ["Ga", 0.0004, 0.8328, 0.0567], ["Ga", 0.0004, 0.334, 0.0564], ["N", 0.0, 0.5, 0.0708], ["N", 0.1667, 0.8333, 0.0708], ["N", 0.0, 0.0, 0.0708], ["N", 0.1667, 0.3333, 0.0708], ["N", 0.3333, 0.6667, 0.0708], ["N", 0.3333, 0.1667, 0.0708], ["N", 0.5, 0.5, 0.0708], ["N", 0.6667, 0.8333, 0.0708], ["N", 0.5, 0.0, 0.0708], ["N", 0.6667, 0.3333, 0.0708], ["N", 0.8333, 0.6667, 0.0708], ["N", 0.8333, 0.1667, 0.0708], ["Ga", 0.0, 0.5, 0.1136], ["Ga", 0.1667, 0.8333, 0.1136], ["Ga", 0.0, 0.0, 0.1136], ["Ga", 0.1667, 0.3333, 0.1136], ["Ga", 0.3333, 0.6667, 0.1136], ["Ga", 0.3333, 0.1667, 0.1136], ["Ga", 0.5, 0.5, 0.1136], ["Ga", 0.6667, 0.8333, 0.1136], ["Ga", 0.5, 0.0, 0.1136], ["Ga", 0.6667, 0.3333, 0.1136], ["Ga", 0.8333, 0.6667, 0.1136], ["Ga", 0.8333, 0.1667, 0.1136], ["N", 0.1667, 0.6667, 0.1276], ["N", 0.3333, 1.0, 0.1276], ["N", 0.1667, 0.1667, 0.1276], ["N", 0.3333, 0.5, 0.1276], ["N", 0.5, 0.8333, 0.1276], ["N", 0.5, 0.3333, 0.1276], ["N", 0.6667, 0.6667, 0.1276], ["N", 0.8333, 1.0, 0.1276], ["N", 0.6667, 0.1667, 0.1276], ["N", 0.8333, 0.5, 0.1276], ["N", 0.0, 0.8333, 0.1276], ["N", 1.0, 0.3333, 0.1276], ["Ga", 0.1667, 0.6667, 0.1704], ["Ga", 0.3333, 1.0, 0.1704], ["Ga", 0.1667, 0.1667, 0.1704], ["Ga", 0.3333, 0.5, 0.1704], ["Ga", 0.5, 0.8333, 0.1704], ["Ga", 0.5, 0.3333, 0.1704], ["Ga", 0.6667, 0.6667, 0.1704], ["Ga", 0.8333, 1.0, 0.1704], ["Ga", 0.6667, 0.1667, 0.1704], ["Ga", 0.8333, 0.5, 0.1704], ["Ga", 0.0, 0.8333, 0.1704], ["Ga", 1.0, 0.3333, 0.1704], ["N", 0.0, 0.5, 0.1844], ["N", 0.1667, 0.8333, 0.1844], ["N", 0.0, 0.0, 0.1844], ["N", 0.1667, 0.3333, 0.1844], ["N", 0.3333, 0.6667, 0.1844], ["N", 0.3333, 0.1667, 0.1844], ["N", 0.5, 0.5, 0.1844], ["N", 0.6667, 0.8333, 0.1844], ["N", 0.5, 0.0, 0.1844], ["N", 0.6667, 0.3333, 0.1844], ["N", 0.8333, 0.6667, 0.1844], ["N", 0.8333, 0.1667, 0.1844], ["Ga", 0.0, 0.5, 0.2272], ["Ga", 0.1667, 0.8333, 0.2272], ["Ga", 0.0, 0.0, 0.2272], ["Ga", 0.1667, 0.3333, 0.2272], ["Ga", 0.3333, 0.6667, 0.2272], ["Ga", 0.3333, 0.1667, 0.2272], ["Ga", 0.5, 0.5, 0.2272], ["Ga", 0.6667, 0.8333, 0.2272], ["Ga", 0.5, 0.0, 0.2272], ["Ga", 0.6667, 0.3333, 0.2272], ["Ga", 0.8333, 0.6667, 0.2272], ["Ga", 0.8333, 0.1667, 0.2272], ["N", 0.1667, 0.6667, 0.2412], ["N", 0.3333, 1.0, 0.2412], ["N", 0.1667, 0.1667, 0.2412], ["N", 0.3333, 0.5, 0.2412], ["N", 0.5, 0.8333, 0.2412], ["N", 0.5, 0.3333, 0.2412], ["N", 0.6667, 0.6667, 0.2412], ["N", 0.8333, 1.0, 0.2412], ["N", 0.6667, 0.1667, 0.2412], ["N", 0.8333, 0.5, 0.2412], ["N", 0.0, 0.8333, 0.2412], ["N", 1.0, 0.3333, 0.2412], ["H", 0.3333, 1.0, 0.2635], ["H", 0.1667, 0.1667, 0.2635], ["H", 0.3333, 0.5, 0.2635], ["H", 0.5, 0.8333, 0.2635], ["H", 0.6667, 0.6667, 0.2635], ["H", 0.6667, 0.1667, 0.2635], ["H", 0.8333, 0.5, 0.2635], ["H", 0.0, 0.8333, 0.2635], ["H", 1.0, 0.3333, 0.2635], ["O", 0.7105, 0.2753, 0.7084], ["O", 0.3809, 0.1941, 0.6535], ["O", 0.1786, 0.7365, 0.9078], ["Zr", 0.0727, 0.2931, 0.7358], ["O", 0.9757, 0.996, 0.8236], ["O", 0.5004, 0.6821, 0.8968], ["O", 0.3141, 0.7248, 0.7083], ["O", 0.9115, 0.4359, 0.8503], ["Zr", 0.5853, 0.8713, 0.8773], ["O", 0.5247, 0.8182, 0.7478], ["Zr", 0.5035, 0.6547, 0.9388], ["O", 0.0582, 0.6049, 0.7961], ["Zr", 0.9909, 0.7188, 0.9318], ["O", 0.7546, 0.9425, 0.8994], ["Zr", 0.6993, 0.6808, 0.6814], ["O", 0.3574, 0.6681, 0.9583], ["Zr", 0.0248, 0.8896, 0.8604], ["O", 0.726, 0.7584, 0.7665], ["O", 0.6708, 0.8257, 0.9584], ["Zr", 0.363, 0.9443, 0.7433], ["O", 0.1572, 0.8209, 0.6548], ["O", 0.4654, 0.0023, 0.7055], ["O", 0.2254, 0.612, 0.8466], ["O", 0.4376, 0.2576, 0.7071], ["O", 0.0018, 0.8679, 0.9044], ["O", 0.8266, 0.2628, 0.908], ["Zr", 0.3934, 0.6136, 0.7367], ["O", 0.1692, 0.5016, 0.7473], ["O", 0.2158, 0.0739, 0.8567], ["O", 0.7466, 0.2469, 0.8007], ["O", 0.3538, 0.244, 0.7946], ["O", 0.2003, 0.3245, 0.6526], ["Zr", 0.7777, 0.8258, 0.8125], ["Zr", 0.0422, 0.924, 0.7277], ["Zr", 0.3552, 0.3494, 0.6761], ["O", 0.6859, 0.5565, 0.7143], ["O", 0.3467, 0.3294, 0.9122], ["O", 0.0046, 0.4933, 0.9579], ["Zr", 0.2197, 0.7855, 0.8147], ["O", 0.9456, 0.7218, 0.7499], ["Zr", 0.5153, 0.8552, 0.6842], ["O", 0.5871, 0.3583, 0.7666], ["O", 0.6588, 0.8322, 0.6554], ["O", 0.6585, 0.3291, 0.9614], ["Zr", 0.5309, 0.1764, 0.6793], ["Zr", 0.7372, 0.5816, 0.7558], ["O", 0.5175, 0.675, 0.7007], ["Zr", 0.0045, 0.3441, 0.9331], ["O", 0.0655, 0.1134, 0.711], ["Zr", 0.3419, 0.928, 0.9278], ["O", 0.2591, 0.7742, 0.7678], ["O", 0.1772, 0.242, 0.7638], ["Zr", 0.1817, 0.1696, 0.9353], ["Ta", 0.25, 0.4606, 0.8351], ["O", 0.2616, 0.3414, 0.86], ["O", 0.82, 0.6622, 0.6534], ["Zr", 0.9369, 0.4097, 0.8081], ["O", 0.5232, 0.3462, 0.8417], ["Zr", 0.7378, 0.2915, 0.8766], ["Zr", 0.6215, 0.0314, 0.8124], ["O", 0.3215, 0.0922, 0.9137], ["Zr", 0.8769, 0.3644, 0.6783], ["O", 0.2572, 0.0533, 0.748], ["Zr", 0.1342, 0.0763, 0.794], ["Zr", 0.8474, 0.0026, 0.9374], ["O", 0.7492, 0.9864, 0.7891], ["O", 0.3382, 0.195, 0.9647], ["O", 0.9127, 0.559, 0.8996], ["O", 0.0897, 0.357, 0.8122], ["O", 0.5732, 0.2966, 0.8961], ["O", 0.708, 0.9889, 0.7045], ["O", 0.8446, 0.6742, 0.9597], ["O", 0.1646, 0.92, 0.8034], ["O", 0.516, 0.4936, 0.958], ["Ta", 0.5171, 0.4197, 0.8056], ["O", 0.1583, 0.3198, 0.9589], ["O", 0.5165, 0.5076, 0.6552], ["O", 0.5423, 0.069, 0.7671], ["O", 0.8482, 0.8597, 0.7075], ["O", 0.9787, 0.9757, 0.764], ["O", 0.4192, 0.5226, 0.816], ["O", 0.6691, 0.1112, 0.8544], ["O", 0.6333, 0.8547, 0.8344], ["O", 0.154, 0.8178, 0.715], ["O", 0.6937, 0.3243, 0.6535], ["O", 0.9851, 0.2843, 0.6962], ["O", 0.8456, 0.1871, 0.6527], ["O", 0.476, 0.997, 0.9594], ["Zr", 0.903, 0.0689, 0.6815], ["Zr", 0.3734, 0.2929, 0.747], ["O", 0.1105, 0.461, 0.8972], ["O", 0.0126, 0.0055, 0.9601], ["O", 0.4216, 0.9059, 0.8203], ["O", 0.0968, 0.7528, 0.8526], ["O", 0.85, 0.1597, 0.9598], ["Zr", 0.0685, 0.6307, 0.7479], ["Ta", 0.0777, 0.5962, 0.8801], ["Ta", 0.1654, 0.6915, 0.6791], ["O", 0.1645, 0.8364, 0.9583], ["O", 0.0109, 0.5495, 0.7047], ["O", 0.7003, 0.5783, 0.8026], ["O", 0.8664, 0.1933, 0.7497], ["O", 0.5205, 0.0102, 0.6535], ["O", 0.0166, 0.1612, 0.9151], ["Zr", 0.7374, 0.9277, 0.7469], ["O", 0.0337, 0.5261, 0.6523], ["O", 0.4616, 0.9264, 0.8961], ["O", 0.8306, 0.761, 0.8477], ["O", 0.3261, 0.7044, 0.655], ["Zr", 0.7154, 0.2519, 0.7535], ["Zr", 0.5079, 0.3112, 0.9382], ["Zr", 0.37, 0.2386, 0.8747], ["O", 0.2992, 0.3957, 0.7162], ["O", 0.8667, 0.4567, 0.7616], ["O", 0.4691, 0.5024, 0.761], ["O", 0.9792, 0.0037, 0.6519]]}, "structure_after_r2scan": {"lattice_angstrom": [[9.567, 5.524, 0.0], [-9.567, 5.524, 0.0], [0.0, 0.0, 45.728]], "sites_fractional": [["Ga", 0.0033, 0.5039, 0.6126], ["Ga", 0.1636, 0.8343, 0.614], ["Ga", 0.9962, 0.0008, 0.6148], ["Ga", 0.1658, 0.3321, 0.6143], ["Ga", 0.3293, 0.6708, 0.6146], ["Ga", 0.3352, 0.1693, 0.6127], ["Ga", 0.5009, 0.5044, 0.6146], ["Ga", 0.6643, 0.8345, 0.6149], ["Ga", 0.5015, 0.0022, 0.6124], ["Ga", 0.6681, 0.3348, 0.6138], ["Ga", 0.8327, 0.6683, 0.6152], ["Ga", 0.832, 0.1677, 0.6136], ["N", 0.1661, 0.6703, 0.599], ["N", 0.3319, 0.0001, 0.6001], ["N", 0.1659, 0.1655, 0.5999], ["N", 0.3327, 0.5038, 0.601], ["N", 0.4983, 0.8333, 0.5999], ["N", 0.503, 0.3389, 0.5998], ["N", 0.666, 0.6692, 0.6003], ["N", 0.8293, 0.0002, 0.5998], ["N", 0.6671, 0.1691, 0.5989], ["N", 0.8343, 0.5021, 0.6003], ["N", 0.998, 0.8349, 0.6004], ["N", 0.0011, 0.3348, 0.6], ["Ga", 0.167, 0.6674, 0.5566], ["Ga", 0.3328, 0.9996, 0.557], ["Ga", 0.1661, 0.1661, 0.5572], ["Ga", 0.3334, 0.5008, 0.5576], ["Ga", 0.5001, 0.8329, 0.5571], ["Ga", 0.501, 0.3347, 0.557], ["Ga", 0.6666, 0.6672, 0.5574], ["Ga", 0.8325, 0.9997, 0.5572], ["Ga", 0.6671, 0.1672, 0.5566], ["Ga", 0.8333, 0.5006, 0.5573], ["Ga", 0.9995, 0.8335, 0.5575], ["Ga", 0.0003, 0.3333, 0.5571], ["N", 0.0, 0.5, 0.5428], ["N", 0.1667, 0.8333, 0.5428], ["N", 0.0, 0.0, 0.5428], ["N", 0.1667, 0.3333, 0.5428], ["N", 0.3333, 0.6667, 0.5428], ["N", 0.3333, 0.1667, 0.5428], ["N", 0.5, 0.5, 0.5428], ["N", 0.6667, 0.8333, 0.5428], ["N", 0.5, 0.0, 0.5428], ["N", 0.6667, 0.3333, 0.5428], ["N", 0.8333, 0.6667, 0.5428], ["N", 0.8333, 0.1667, 0.5428], ["Ga", 0.0, 0.5, 0.5], ["Ga", 0.1667, 0.8333, 0.5], ["Ga", 0.0, 0.0, 0.5], ["Ga", 0.1667, 0.3333, 0.5], ["Ga", 0.3333, 0.6667, 0.5], ["Ga", 0.3333, 0.1667, 0.5], ["Ga", 0.5, 0.5, 0.5], ["Ga", 0.6667, 0.8333, 0.5], ["Ga", 0.5, 0.0, 0.5], ["Ga", 0.6667, 0.3333, 0.5], ["Ga", 0.8333, 0.6667, 0.5], ["Ga", 0.8333, 0.1667, 0.5], ["N", 0.1667, 0.6667, 0.486], ["N", 0.3333, 1.0, 0.486], ["N", 0.1667, 0.1667, 0.486], ["N", 0.3333, 0.5, 0.486], ["N", 0.5, 0.8333, 0.486], ["N", 0.5, 0.3333, 0.486], ["N", 0.6667, 0.6667, 0.486], ["N", 0.8333, 1.0, 0.486], ["N", 0.6667, 0.1667, 0.486], ["N", 0.8333, 0.5, 0.486], ["N", 0.0, 0.8333, 0.486], ["N", 1.0, 0.3333, 0.486], ["Ga", 0.1667, 0.6667, 0.4432], ["Ga", 0.3333, 1.0, 0.4432], ["Ga", 0.1667, 0.1667, 0.4432], ["Ga", 0.3333, 0.5, 0.4432], ["Ga", 0.5, 0.8333, 0.4432], ["Ga", 0.5, 0.3333, 0.4432], ["Ga", 0.6667, 0.6667, 0.4432], ["Ga", 0.8333, 1.0, 0.4432], ["Ga", 0.6667, 0.1667, 0.4432], ["Ga", 0.8333, 0.5, 0.4432], ["Ga", 0.0, 0.8333, 0.4432], ["Ga", 1.0, 0.3333, 0.4432], ["N", 0.0, 0.5, 0.4292], ["N", 0.1667, 0.8333, 0.4292], ["N", 0.0, 0.0, 0.4292], ["N", 0.1667, 0.3333, 0.4292], ["N", 0.3333, 0.6667, 0.4292], ["N", 0.3333, 0.1667, 0.4292], ["N", 0.5, 0.5, 0.4292], ["N", 0.6667, 0.8333, 0.4292], ["N", 0.5, 0.0, 0.4292], ["N", 0.6667, 0.3333, 0.4292], ["N", 0.8333, 0.6667, 0.4292], ["N", 0.8333, 0.1667, 0.4292], ["Ga", 0.0, 0.5, 0.3864], ["Ga", 0.1667, 0.8333, 0.3864], ["Ga", 0.0, 0.0, 0.3864], ["Ga", 0.1667, 0.3333, 0.3864], ["Ga", 0.3333, 0.6667, 0.3864], ["Ga", 0.3333, 0.1667, 0.3864], ["Ga", 0.5, 0.5, 0.3864], ["Ga", 0.6667, 0.8333, 0.3864], ["Ga", 0.5, 0.0, 0.3864], ["Ga", 0.6667, 0.3333, 0.3864], ["Ga", 0.8333, 0.6667, 0.3864], ["Ga", 0.8333, 0.1667, 0.3864], ["N", 0.1667, 0.6667, 0.3724], ["N", 0.3333, 1.0, 0.3724], ["N", 0.1667, 0.1667, 0.3724], ["N", 0.3333, 0.5, 0.3724], ["N", 0.5, 0.8333, 0.3724], ["N", 0.5, 0.3333, 0.3724], ["N", 0.6667, 0.6667, 0.3724], ["N", 0.8333, 1.0, 0.3724], ["N", 0.6667, 0.1667, 0.3724], ["N", 0.8333, 0.5, 0.3724], ["N", 0.0, 0.8333, 0.3724], ["N", 1.0, 0.3333, 0.3724], ["H", 0.3333, 1.0, 0.3501], ["H", 0.1667, 0.1667, 0.3501], ["H", 0.3333, 0.5, 0.3501], ["H", 0.5, 0.8333, 0.3501], ["H", 0.6667, 0.6667, 0.3501], ["H", 0.6667, 0.1667, 0.3501], ["H", 0.8333, 0.5, 0.3501], ["H", 0.0, 0.8333, 0.3501], ["H", 1.0, 0.3333, 0.3501], ["Ga", 0.0003, 0.496, 0.9978], ["Ga", 0.1646, 0.8316, 0.9988], ["Ga", 0.0017, 0.9961, 0.0005], ["Ga", 0.1658, 0.3319, 0.9994], ["Ga", 0.334, 0.667, 0.9986], ["Ga", 0.3376, 0.1676, 0.0032], ["Ga", 0.5024, 0.4989, 0.0], ["Ga", 0.6678, 0.8325, 0.9996], ["Ga", 0.4967, 0.9985, 0.9977], ["Ga", 0.6716, 0.3326, 0.0009], ["Ga", 0.8328, 0.6638, 0.0001], ["Ga", 0.8347, 0.1626, 0.9984], ["N", 0.167, 0.6648, 0.0124], ["N", 0.3313, 0.9969, 0.0141], ["N", 0.167, 0.1657, 0.0141], ["N", 0.3343, 0.4991, 0.0128], ["N", 0.5013, 0.8338, 0.0129], ["N", 0.5049, 0.336, 0.015], ["N", 0.6666, 0.666, 0.0137], ["N", 0.8344, 0.9971, 0.0134], ["N", 0.6673, 0.1616, 0.0127], ["N", 0.8376, 0.4998, 0.0139], ["N", 0.9998, 0.8304, 0.0143], ["N", 0.9989, 0.3298, 0.0136], ["Ga", 0.1664, 0.6661, 0.0558], ["Ga", 0.3329, 0.9986, 0.0567], ["Ga", 0.1662, 0.1668, 0.0568], ["Ga", 0.3333, 0.5, 0.0561], ["Ga", 0.5001, 0.8337, 0.056], ["Ga", 0.5012, 0.3345, 0.0573], ["Ga", 0.6668, 0.6668, 0.0566], ["Ga", 0.8334, 0.9999, 0.0564], ["Ga", 0.6666, 0.1653, 0.056], ["Ga", 0.8346, 0.5003, 0.0565], ["Ga", 0.0003, 0.8329, 0.0567], ["Ga", 0.9995, 0.333, 0.0562], ["N", 0.0, 0.5, 0.0708], ["N", 0.1667, 0.8333, 0.0708], ["N", 0.0, 0.0, 0.0708], ["N", 0.1667, 0.3333, 0.0708], ["N", 0.3333, 0.6667, 0.0708], ["N", 0.3333, 0.1667, 0.0708], ["N", 0.5, 0.5, 0.0708], ["N", 0.6667, 0.8333, 0.0708], ["N", 0.5, 0.0, 0.0708], ["N", 0.6667, 0.3333, 0.0708], ["N", 0.8333, 0.6667, 0.0708], ["N", 0.8333, 0.1667, 0.0708], ["Ga", 0.0, 0.5, 0.1136], ["Ga", 0.1667, 0.8333, 0.1136], ["Ga", 0.0, 0.0, 0.1136], ["Ga", 0.1667, 0.3333, 0.1136], ["Ga", 0.3333, 0.6667, 0.1136], ["Ga", 0.3333, 0.1667, 0.1136], ["Ga", 0.5, 0.5, 0.1136], ["Ga", 0.6667, 0.8333, 0.1136], ["Ga", 0.5, 0.0, 0.1136], ["Ga", 0.6667, 0.3333, 0.1136], ["Ga", 0.8333, 0.6667, 0.1136], ["Ga", 0.8333, 0.1667, 0.1136], ["N", 0.1667, 0.6667, 0.1276], ["N", 0.3333, 1.0, 0.1276], ["N", 0.1667, 0.1667, 0.1276], ["N", 0.3333, 0.5, 0.1276], ["N", 0.5, 0.8333, 0.1276], ["N", 0.5, 0.3333, 0.1276], ["N", 0.6667, 0.6667, 0.1276], ["N", 0.8333, 1.0, 0.1276], ["N", 0.6667, 0.1667, 0.1276], ["N", 0.8333, 0.5, 0.1276], ["N", 0.0, 0.8333, 0.1276], ["N", 1.0, 0.3333, 0.1276], ["Ga", 0.1667, 0.6667, 0.1704], ["Ga", 0.3333, 1.0, 0.1704], ["Ga", 0.1667, 0.1667, 0.1704], ["Ga", 0.3333, 0.5, 0.1704], ["Ga", 0.5, 0.8333, 0.1704], ["Ga", 0.5, 0.3333, 0.1704], ["Ga", 0.6667, 0.6667, 0.1704], ["Ga", 0.8333, 1.0, 0.1704], ["Ga", 0.6667, 0.1667, 0.1704], ["Ga", 0.8333, 0.5, 0.1704], ["Ga", 0.0, 0.8333, 0.1704], ["Ga", 1.0, 0.3333, 0.1704], ["N", 0.0, 0.5, 0.1844], ["N", 0.1667, 0.8333, 0.1844], ["N", 0.0, 0.0, 0.1844], ["N", 0.1667, 0.3333, 0.1844], ["N", 0.3333, 0.6667, 0.1844], ["N", 0.3333, 0.1667, 0.1844], ["N", 0.5, 0.5, 0.1844], ["N", 0.6667, 0.8333, 0.1844], ["N", 0.5, 0.0, 0.1844], ["N", 0.6667, 0.3333, 0.1844], ["N", 0.8333, 0.6667, 0.1844], ["N", 0.8333, 0.1667, 0.1844], ["Ga", 0.0, 0.5, 0.2272], ["Ga", 0.1667, 0.8333, 0.2272], ["Ga", 0.0, 0.0, 0.2272], ["Ga", 0.1667, 0.3333, 0.2272], ["Ga", 0.3333, 0.6667, 0.2272], ["Ga", 0.3333, 0.1667, 0.2272], ["Ga", 0.5, 0.5, 0.2272], ["Ga", 0.6667, 0.8333, 0.2272], ["Ga", 0.5, 0.0, 0.2272], ["Ga", 0.6667, 0.3333, 0.2272], ["Ga", 0.8333, 0.6667, 0.2272], ["Ga", 0.8333, 0.1667, 0.2272], ["N", 0.1667, 0.6667, 0.2412], ["N", 0.3333, 1.0, 0.2412], ["N", 0.1667, 0.1667, 0.2412], ["N", 0.3333, 0.5, 0.2412], ["N", 0.5, 0.8333, 0.2412], ["N", 0.5, 0.3333, 0.2412], ["N", 0.6667, 0.6667, 0.2412], ["N", 0.8333, 1.0, 0.2412], ["N", 0.6667, 0.1667, 0.2412], ["N", 0.8333, 0.5, 0.2412], ["N", 0.0, 0.8333, 0.2412], ["N", 1.0, 0.3333, 0.2412], ["H", 0.3333, 1.0, 0.2635], ["H", 0.1667, 0.1667, 0.2635], ["H", 0.3333, 0.5, 0.2635], ["H", 0.5, 0.8333, 0.2635], ["H", 0.6667, 0.6667, 0.2635], ["H", 0.6667, 0.1667, 0.2635], ["H", 0.8333, 0.5, 0.2635], ["H", 0.0, 0.8333, 0.2635], ["H", 1.0, 0.3333, 0.2635], ["O", 0.6857, 0.2534, 0.7086], ["O", 0.37, 0.1927, 0.6527], ["O", 0.1478, 0.7218, 0.9074], ["Zr", 0.0537, 0.2843, 0.7405], ["O", 0.9657, 0.0256, 0.8267], ["O", 0.4844, 0.6793, 0.895], ["O", 0.2903, 0.7093, 0.7078], ["O", 0.8746, 0.4164, 0.8508], ["Zr", 0.5629, 0.8671, 0.8733], ["O", 0.4548, 0.7872, 0.7546], ["Zr", 0.5015, 0.6668, 0.9372], ["O", 0.02, 0.5681, 0.7966], ["Zr", 0.9716, 0.728, 0.93], ["O", 0.7284, 0.9424, 0.8973], ["Zr", 0.6814, 0.6721, 0.6821], ["O", 0.3548, 0.6732, 0.958], ["Zr", 0.9921, 0.8866, 0.8572], ["O", 0.6925, 0.738, 0.7682], ["O", 0.6731, 0.829, 0.9575], ["Zr", 0.3316, 0.9134, 0.7428], ["O", 0.1451, 0.8115, 0.6547], ["O", 0.4326, 0.9805, 0.704], ["O", 0.1893, 0.615, 0.8471], ["O", 0.3978, 0.2279, 0.7065], ["O", 0.9415, 0.8592, 0.9032], ["O", 0.818, 0.2556, 0.906], ["Zr", 0.3585, 0.5864, 0.7393], ["O", 0.1532, 0.4983, 0.7482], ["O", 0.1969, 0.0565, 0.8506], ["O", 0.6957, 0.2296, 0.8018], ["O", 0.3481, 0.2347, 0.7967], ["O", 0.1841, 0.3205, 0.6539], ["Zr", 0.7875, 0.8683, 0.8054], ["Zr", 0.0134, 0.9098, 0.7334], ["Zr", 0.3381, 0.3391, 0.6767], ["O", 0.6448, 0.541, 0.7146], ["O", 0.343, 0.3161, 0.9135], ["O", 0.9968, 0.4669, 0.9581], ["Zr", 0.1759, 0.757, 0.8156], ["O", 0.9055, 0.7041, 0.7497], ["Zr", 0.486, 0.8438, 0.6814], ["O", 0.5535, 0.3243, 0.7559], ["O", 0.6401, 0.8219, 0.656], ["O", 0.6611, 0.3338, 0.9615], ["Zr", 0.5094, 0.1633, 0.6799], ["Zr", 0.6928, 0.5512, 0.7571], ["O", 0.5222, 0.7003, 0.7083], ["Zr", 0.99, 0.3249, 0.9314], ["O", 0.0347, 0.0961, 0.7163], ["Zr", 0.3207, 0.9135, 0.9273], ["O", 0.2, 0.7619, 0.7692], ["O", 0.1548, 0.225, 0.768], ["Zr", 0.1809, 0.1645, 0.937], ["Ta", 0.1911, 0.4339, 0.8504], ["O", 0.2227, 0.2983, 0.8649], ["O", 0.8081, 0.6587, 0.6547], ["Zr", 0.9021, 0.371, 0.8066], ["O", 0.4868, 0.3422, 0.8468], ["Zr", 0.7092, 0.2668, 0.8754], ["Zr", 0.578, 0.0123, 0.8088], ["O", 0.2582, 0.0479, 0.9114], ["Zr", 0.8567, 0.3488, 0.6793], ["O", 0.2307, 0.0334, 0.7513], ["Zr", 0.1321, 0.0719, 0.8002], ["Zr", 0.8475, 0.9848, 0.9318], ["O", 0.712, 0.986, 0.779], ["O", 0.3518, 0.1962, 0.9631], ["O", 0.8836, 0.5551, 0.9018], ["O", 0.0523, 0.3343, 0.8236], ["O", 0.5472, 0.2653, 0.8981], ["O", 0.6808, 0.9837, 0.7056], ["O", 0.8347, 0.668, 0.9602], ["O", 0.0976, 0.8813, 0.8088], ["O", 0.5155, 0.5073, 0.9575], ["Ta", 0.4601, 0.418, 0.8124], ["O", 0.1538, 0.315, 0.9588], ["O", 0.4983, 0.5057, 0.6566], ["O", 0.5064, 0.0517, 0.7652], ["O", 0.8205, 0.8487, 0.7094], ["O", 0.9573, 0.9542, 0.7719], ["O", 0.3622, 0.5087, 0.8275], ["O", 0.6289, 0.0878, 0.8534], ["O", 0.6252, 0.8698, 0.8297], ["O", 0.1224, 0.8013, 0.7151], ["O", 0.6783, 0.3163, 0.6545], ["O", 0.9422, 0.2573, 0.7032], ["O", 0.8391, 0.1815, 0.654], ["O", 0.4583, 0.9883, 0.9586], ["Zr", 0.8818, 0.054, 0.6846], ["Zr", 0.3479, 0.2666, 0.7479], ["O", 0.0975, 0.4456, 0.8896], ["O", 0.0104, 0.9942, 0.9594], ["O", 0.3793, 0.8915, 0.8189], ["O", 0.0474, 0.7329, 0.8542], ["O", 0.8513, 0.1443, 0.9577], ["Zr", 0.0202, 0.6067, 0.7494], ["Ta", 0.0393, 0.5861, 0.8789], ["Ta", 0.1399, 0.6815, 0.6808], ["O", 0.1474, 0.8242, 0.9581], ["O", 0.9834, 0.5339, 0.7057], ["O", 0.6433, 0.5199, 0.802], ["O", 0.8963, 0.2713, 0.7646], ["O", 0.5101, 0.0076, 0.6528], ["O", 0.0174, 0.1541, 0.9139], ["Zr", 0.6582, 0.8668, 0.742], ["O", 0.0181, 0.5148, 0.6537], ["O", 0.4342, 0.9093, 0.8947], ["O", 0.8125, 0.7659, 0.8383], ["O", 0.3141, 0.6994, 0.6549], ["Zr", 0.68, 0.2411, 0.7542], ["Zr", 0.5188, 0.3332, 0.9381], ["Zr", 0.3408, 0.2085, 0.8758], ["O", 0.2807, 0.3825, 0.7177], ["O", 0.8163, 0.4521, 0.7616], ["O", 0.4308, 0.4791, 0.766], ["O", 0.9667, 0.0018, 0.6538]]}, "definitions": "The barrier for holes is the channel's valence edge less the insulator's, and that for electrons is the insulator's conduction edge less the channel's. By our own rule, the glass's valence edge passes over one filled level for every 20 anions, which in oxides usually puts it 0.2 to 0.7 eV under the highest, and with nitrogen can put it further. Its conduction edge passes over up to as many empty levels that are spread over fewer than ten atoms.", "run_times": ["r²SCAN and HSE06 on the channel's crystal (4 atoms): 11 s on 16 vCPUs (Intel Xeon).", "melt, quench and vibrations of the glass with PET-MAD, 6 runs (107 atoms): 2,308 to 2,404 s each on 4 vCPUs (AMD EPYC).", "r²SCAN relaxation of the glass in the DFT code, 6 runs (107 atoms): 113 to 614 s each on 16 vCPUs (AMD EPYC, Intel Xeon).", "levels of the glass in the DFT code, once with HSE06 and twice with dielectric-dependent PBE0, 6 runs (107 atoms): 336 to 632 s each on 16 vCPUs (AMD EPYC, Intel Xeon).", "melt and quench of the insulator on the channel with PET-MAD, 10 runs (284 atoms): 1,248 to 1,558 s each on 16 vCPUs (AMD EPYC, Intel Xeon).", "r²SCAN relaxation of the stack in the DFT code, 10 runs (374 atoms): 373 to 942 s each on 16 vCPUs (AMD EPYC, Intel Xeon)."]}